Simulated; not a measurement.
{"formula": "CaFeB4", "space_group": "Pbam", "property": "Bader charges", "method": {"name": "r²SCAN, with Bader's analysis of the density", "program": "our DFT code", "known_error": "In our tests on over 100 crystals, our DFT code's and VASP's mean charges of an element differed by 0.01 e in the median, and by about 0.3 e at most, in perchlorates, where our DFT code's match a calculation with all the electrons."}, "notes": ["Sites are numbered by element in the order of the structure's list, and are given only where an element's atoms differ by 0.05 e or more.", "A Bader charge is not an oxidation state: in a salt it's usually smaller, and in an alloy it also counts how the atoms share the space.", "Our own script averages the atoms' charges, and gives any maximum of the density on a bond between two like atoms of a non-metal or metalloid to those atoms.", "Electrons between the atoms, as in an electride, count as an atom's unless the density has a maximum there.", "The remaining notes are on the crystal's structure and ground state.", "r²SCAN puts the magnetic metals Cr, Fe and Co too low in energy beside many of their compounds, so one that has been made can seem unstable, most of all where that element is among its competing phases.", "r²SCAN can give a metal moments that are too large, or that the real one lacks, and can choose the wrong order."], "values": {"mean_charges_e": {"Ca": 1.35, "Fe": 0.52, "B": -0.47}, "charges_of_unlike_sites_e": {"B1": -0.46, "B2": -0.5, "B3": -0.43, "B4": -0.48}, "mean_basin_volumes_Å3": {"Ca": 10.5, "Fe": 9.8, "B": 9.0}}, "structure": {"cell": {"a": 5.922, "b": 11.459, "c": 3.329}, "sites": [["Ca", "4g", 0.1258, 0.1508, 0], ["Fe", "4g", 0.1255, 0.4178, 0], ["B", "4h", 0.0252, 0.6896, 0.5], ["B", "4h", 0.1122, 0.5464, 0.5], ["B", "4h", 0.1401, 0.9678, 0.5], ["B", "4h", 0.223, 0.8182, 0.5]], "relaxed_in": "r²SCAN", "starting_structure": "a calculated one from the Alexandria database"}, "ground_state": {"method": "r²SCAN", "program": "our DFT code", "energy_above_hull_meV_per_atom": 48, "magnetic_order": "antiferromagnetic"}, "run_times": {"this_property": ["Our DFT code, r²SCAN single point with Bader charges (48 atoms, 216 k-points, spin-polarised): 78 s on 16 vCPUs (AMD EPYC)."]}}